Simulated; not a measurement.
{"formula": "Ba3LaAl2O8", "space_group": "P2/c", "property": "refractive index and optical absorption", "method": {"name": "r²SCAN by independent particles, moved to HSE06's gap, without excitons, local fields, phonons or spin–orbit coupling", "program": "dft", "known_error": "We have no test on magnets, and in our tests on 54 other crystals with direct gaps over 1.2 eV, it missed the refractive index measured below the gap by 3% on average."}, "notes": ["In a magnet one shift for all transitions is crude, and those within an ion's own shell, which colour many such crystals, are missing. r²SCAN misplaces the f levels of La, so the transitions from or to them are unreliable.", "The onsets share the error of HSE06's gap. We have no test on such magnets, and in our tests on 44 magnetic insulators of 3d metals HSE06 missed the measured gap by 0.7 eV on average.", "The remaining notes are on the crystal's structure and ground state.", "Where the moments lie on non-metals, the gap in r²SCAN can be far narrower than a hybrid functional's.", "r²SCAN can choose the wrong magnetic order, or give one to a crystal that really has none."], "caution": "The crystal's structure or ground state is in some doubt; see the notes after the results.", "values": {"refractive_index_at_long_wavelengths": 1.91, "electronic_permittivity": 3.65, "refractive_index_at_589_nm": 2.06, "refractive_index_at_589_nm_by_polarisation": {"along b": 1.84, "at 9° from a": 1.91, "nearly perpendicular to the ab plane": 2.39}, "birefringence_at_long_wavelengths": 0.256, "birefringence_at_589_nm": 0.548, "abbe_number": null, "onset_of_direct_absorption_at_1_per_μm_eV": 2.55, "onset_above_band_gap_eV": 0.07, "onset_of_direct_absorption_at_10_per_μm_eV": 2.59, "direct_absorption_at_589_nm_per_μm": 0, "efficiency_of_an_ideal_solar_cell_0.5_μm_thick_by_direct_absorption_percent": 11.2}, "structure": {"cell": {"a": 7.529, "b": 5.969, "c": 10.463, "beta": 94.73}, "sites": [["Ba", "2e", 0, 0.2185, 0.25], ["Ba", "4g", 0.3236, 0.2483, 0.5797], ["La", "2f", 0.5, 0.2524, 0.25], ["Al", "4g", 0.2222, 0.2515, 0.9131], ["O", "4g", 0.0057, 0.2067, 0.6369], ["O", "4g", 0.2583, 0.2564, 0.0817], ["O", "4g", 0.3119, 0.4995, 0.3556], ["O", "4g", 0.3447, 0.0251, 0.8565]], "relaxed_in": "r²SCAN", "starting_structure": "a calculated one from the Alexandria database"}, "ground_state": {"method": "r²SCAN", "program": "dft", "energy_above_hull_meV_per_atom": 87, "magnetic_order": "antiferromagnetic", "kind_of_order_is_decided_in_this_method": false}, "notes_on_the_results": {"notes": ["Every transition is moved up by 1.09 eV, which makes the least direct gap 2.55 eV, as in HSE06. The band gap in HSE06 is 2.48 eV, and without phonons nothing is absorbed between the two.", "The transition across r²SCAN's least direct gap is forbidden or nearly so: its Kane energy 2|p|²/m is under 0.01 eV. No transition at that point up to 3.0 eV higher has a mean Kane energy of 1 eV. But absorption is strong just above that gap, so the transition across the least direct gap doesn't describe the edge.", "Some polarisation reaches 1 per μm at 2.55 eV, and at 2.79 eV all of them do, a spread of 0.24 eV. The first polarisation lies at 25° from c and the last at 11° from a, 81° apart.", "Up to 10 eV, the mean ε₂, smoothed by 0.1 eV, has peaks of 2.9 at 2.7 eV and 4.6 at 8.9 eV.", "The mean index rises by 0.5944 from 656 to 486 nm, for an Abbe number of 1.8, which doesn't count, since the crystal absorbs at or near those wavelengths.", "Sunlight (AM1.5G) offers 6.4 mA/cm² above the band gap of 2.48 eV, of which a film 500 nm thick on a mirror, with no reflection at its front, absorbs 5.6 by direct transitions. With only the radiative loss of a perfect absorber with that gap, a film's efficiency would be 11.2%.", "The remaining notes are on the crystal's structure and ground state.", "The crystal's relaxation began in space group P-3m1 with 14 atoms in the primitive cell, and didn't keep that symmetry.", "The magnetic order is undecided, since the lowest states are too close to rank with confidence.", "The gap depends on the order: in r²SCAN and on the same k-points, another state, with a net moment of 1.0 μB per formula unit, has a gap that is 0.11 eV narrower."]}, "run_times": {"this_property": ["HSE06 single point with band energies (56 atoms, 8 k-points, bands at 5 k-points, spin-polarised): 1.9 min on 32 vCPUs (Intel Xeon).", "r²SCAN single point with independent-particle optics (56 atoms, 72 k-points, 486 bands, k·p interpolation between the k-points, spin-polarised): 5.6 min on 16 vCPUs (AMD EPYC).", "r²SCAN single point with independent-particle optics (56 atoms, 72 k-points, 1 k-point for the optics, 182 empty bands, spin-polarised): 4.3 min on 16 vCPUs (AMD EPYC).", "Together these used 3.7 vCPU-hours."]}}